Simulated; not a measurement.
{"formula": "CaMn3Ga4O12", "space_group": "Im-3", "property": "orbital make-up of the electronic states", "method": {"name": "r²SCAN+U (U = 1.7 eV on Mn), with Löwdin's projections of the states", "program": "our DFT code", "known_error": "In our tests on eleven compounds of Cr to Ni, VASP's U, which acts on other orbitals than our DFT code's, gave the d states 1 to 9 points more of the valence edge, in one made the lowest empty state another band's, and moved the d states' centre up by up to 0.4 eV and the anion's p down by up to 0.6 in the five where those were compared, while another choice of orbitals often changes a share by 10 to 60% of itself."}, "notes": ["Our DFT code projects the states on free atoms' orbitals, made orthogonal by Löwdin's method, and our own script averages over energy, so counts and shares are approximate.", "A shell's centre is the mean energy of the middle 80% of its filled states, over all its element's atoms, and its marks are the means around their 10% and 90% points. Its count includes its share of the bonds, so a formally empty shell has one too.", "What a shell has below the lowest energy that is counted, as in the 2s bands of N, O and F, is left out, so its count can be short.", "Energies are from the Fermi level, and states are counted down to −12 eV, or −17 for Ga 4s. A shell may have gaps between its marks, so its centre is a mean and needn't be a level. Weight in a distant band can pull a mark far out, and the centre too.", "The U lowers the filled states of the shell that it acts on and raises the empty ones, so these figures depend on its size.", "Densities of states are of both spins, and are converged to about 5%, except beside narrow peaks and in dips. Those at the Fermi level are averaged over about 0.1 eV, so beside a steep edge they take in its tail.", "The rest of the states lies in shells that aren't named, such as most elements' outer s, or in no orbital, as between the atoms. Most metals' empty p shells aren't projected on, so their neighbours' counts and shares take in part of that weight.", "The empty d shell of Ca is projected on for the shares, and not for the counts.", "The d shell of Ca is wide enough to take in part of the neighbours' states, so its weight at the Fermi level can be too high.", "The remaining notes are on the crystal's structure and ground state.", "r²SCAN+U can choose the wrong magnetic order, or give one to a crystal that really has none."], "caution": "The crystal's structure or ground state is in some doubt; see the notes after the results.", "values": {"filled_shells": {"Mn 3d": {"electrons_per_atom": 4.9, "centre_eV": -3.26, "lower_mark_eV": -5.2, "upper_mark_eV": -1.1}, "Ga 4s": {"electrons_per_atom": 0.5, "centre_eV": -6.05, "lower_mark_eV": -7.1, "upper_mark_eV": -3.3}, "Ga 4p": {"electrons_per_atom": 0.7, "centre_eV": -3.91, "lower_mark_eV": -5.7, "upper_mark_eV": -1.8}, "O 2p": {"electrons_per_atom": 5.0, "centre_eV": -2.43, "lower_mark_eV": -5.4, "upper_mark_eV": -0.4}}, "states_at_the_fermi_level_per_eV_per_atom": 0.3, "mean_states_per_eV_per_atom_in_ranges_from_the_fermi_level": {"−1.5 to 0 eV": 0.82, "−0.3 to 0 eV": 0.48, "0 to 0.3 eV": 0.17, "0 to 1.5 eV": 0.034}, "shares_at_the_fermi_level_percent": {"O 2p": 76, "Mn 3d": 20, "Ca 3d": 1, "the rest": 3}, "states_at_the_fermi_level_per_eV_per_atom_of_its_element": {"Ca 3d": 0.048, "Mn 3d": 0.4, "Ga 4s": 0.002, "Ga 4p": 0.007, "O 2p": 0.38}}, "structure": {"cell": {"a": 7.363}, "sites": [["Ca", "2a", 0, 0, 0], ["Mn", "6b", 0, 0.5, 0.5], ["Ga", "8c", 0.25, 0.25, 0.25], ["O", "24g", 0, 0.1775, 0.3114]], "relaxed_in": "r²SCAN+U (U = 1.7 eV on Mn)", "starting_structure": "a calculated one from the Alexandria database"}, "ground_state": {"method": "r²SCAN+U", "program": "our DFT code", "energy_above_hull_meV_per_atom": 97, "magnetic_order": "ferromagnetic"}, "notes_on_the_results": {"notes": ["Within 1.5 eV of the Fermi level the density of states, per eV and atom and averaged over about 0.1 eV, is highest (1.48) at −0.45 eV. It stays above half of that from −0.72 to −0.28 eV. Within 1.5 eV of the Fermi level it is lowest (0.000) at the upper end of that range.", "The remaining notes are on the crystal's structure and ground state.", "The electrons with a U may settle in several states, and this is the lowest that a search found in this cell.", "The ground state's Fermi level lies about 0.2 eV below a gap of about 2.7 eV, with 1 hole between them for every 20 atoms. A functional without exact exchange, or a high symmetry, can spread out a carrier that the real crystal traps.", "The crystal comes out as a metal with its U, which suits insulators: a U favours moments, and an order of charges or orbitals that would open a gap can be missed."]}, "run_times": {"this_property": ["Our DFT code, r²SCAN+U single point with density of states, 2 runs (20 atoms, 7×7×7 k-mesh, 13×13×13 k-mesh for the density of states, spin-polarised): 62 to 66 s each on 16 vCPUs (Intel Xeon).", "Of these, the runs added for the analysis of the shells (methods run: r²SCAN+U) used 17 vCPU-minutes.", "Of these, the runs added for the analysis of the Fermi level (methods run: r²SCAN+U) used 18 vCPU-minutes.", "A calculation may also rest on runs that weren't added for it."]}}